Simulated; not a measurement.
{"formula": "Cu3P4S3Br3", "space_group": "Pnma", "property": "band gap", "method": {"name": "HSE06, without phonons or spin–orbit coupling, but for the values that name the coupling", "program": "dft", "known_error": "In our tests on 80 compounds of Cu or Ag, HSE06 missed the measured gap by 0.35 eV on average, and was usually too narrow."}, "notes": ["The remaining notes are on the crystal's structure and ground state.", "r²SCAN binds monovalent Cu in halides too weakly against divalent Cu and the metal, by 0.3 to 0.5 eV for each Cu atom in our tests against measurement. So it makes the real CuCl, CuBr and CuI unstable, and halides with less Cu too stable."], "values": {"band_gap_eV": 2.71, "gap_type": "direct", "valence_top_at": "Γ", "conduction_bottom_at": "Γ", "least_direct_gap_eV": 2.71, "band_gap_with_spin_orbit_eV": 2.7}, "structure": {"cell": {"a": 18.899, "b": 9.852, "c": 6.611}, "sites": [["Cu", "4c", 0.1335, 0.25, -0.0224], ["Cu", "8d", 0.1843, 0.0172, 0.4688], ["P", "4c", 0.0232, 0.25, 0.8982], ["P", "4c", 0.3508, 0.25, 0.5622], ["P", "8d", 0.1147, 0.6345, 0.3373], ["S", "4c", 0.4415, 0.25, 0.3818], ["S", "8d", 0.0086, 0.5856, 0.2837], ["Br", "4c", 0.1566, 0.25, 0.3414], ["Br", "8d", 0.1959, 0.0488, 0.836]], "relaxed_in": "r²SCAN", "starting_structure": "a calculated one from the Materials Project"}, "ground_state": {"method": "r²SCAN", "program": "dft", "energy_above_hull_meV_per_atom": 14, "band_gap_eV": 1.72, "magnetic_order": "none"}, "notes_on_the_results": {"notes": ["The gap with spin–orbit coupling is HSE06's, less the 0.01 eV that the coupling takes from the gap in r²SCAN on this structure."]}, "run_times": {"this_property": ["HSE06 single point with band energies (52 atoms, 4 k-points, bands at 7 k-points): 88 s on 32 vCPUs (Intel Xeon).", "r²SCAN+SOC single point with band energies (52 atoms, 8 k-points, with a search for the band edges over many further k-points): 56 s on 16 vCPUs (AMD EPYC).", "Together these used 62 vCPU-minutes.", "Of these, the runs added for a study of the band edges with spin–orbit coupling (methods run: r²SCAN+SOC) used 15 vCPU-minutes.", "A calculation may also rest on runs that weren't added for it."]}}